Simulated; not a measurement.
{"formula": "Se", "space_group": "P3_121", "property": "orbital make-up of the electronic states", "method": {"name": "r²SCAN+rVV10, with Löwdin's projections of the states", "program": "our DFT code", "known_error": "In our tests on 61 crystals, our DFT code and VASP agreed within 0.05 eV on a centre and 1 point on a share nine times in ten, but another choice of orbitals often changes a share by 10 to 60% of itself, and typically moves a centre by 0.1 eV, or by 0.3 for an early metal's d and 0.7 for a metal's p."}, "notes": ["Our DFT code projects the states on free atoms' orbitals, made orthogonal by Löwdin's method, and our own script averages over energy, so counts and shares are approximate.", "A shell's centre is the mean energy of the middle 80% of its filled states, over all its element's atoms, and its marks are the means around their 10% and 90% points. Its count includes its share of the bonds, so a formally empty shell has one too.", "Energies are from the valence-band top, and states are counted down to −17 eV. A shell may have gaps between its marks, so its centre is a mean and needn't be a level. Weight in a distant band can pull a mark far out, and the centre too.", "The shares of the highest filled and the lowest empty state are means over any states that are degenerate with them. Those within 0.3 eV can differ, since a flatter band nearby can outweigh that state.", "The rest of the states lies in shells that aren't named, such as most elements' outer s, or in no orbital, as between the atoms.", "These states are calculated without spin–orbit coupling, which would split Se 4p."], "caution": "The crystal's structure or ground state is in some doubt; see the notes after the results.", "structure": {"cell": {"a": 4.299, "c": 5.036}, "sites": [["Se", "3a", 0.2282, 0, "1/3"]], "relaxed_in": "r²SCAN+rVV10", "starting_structure": "a measured one from the Crystallography Open Database"}, "values": {"filled_shells": {"Se 4p": {"electrons_per_atom": 4.0, "centre_eV": -3.29, "lower_mark_eV": -7.4, "upper_mark_eV": -0.9}}, "shares_within_0.3_eV_of_the_valence_band_top_percent": {"Se 4p": 93, "the rest": 7}, "shares_within_0.3_eV_of_the_conduction_band_bottom_percent": {"Se 4p": 86, "the rest": 14}, "shares_of_the_highest_filled_state_percent": {"Se 4p": 92, "the rest": 8}, "shares_of_the_lowest_empty_state_percent": {"Se 4p": 84, "the rest": 16}}, "ground_state": {"method": "r²SCAN+rVV10", "program": "our DFT code", "energy_above_hull_meV_per_atom": 0, "magnetic_order": "none"}, "notes_on_the_results": {"notes": ["The remaining notes are on the crystal's structure and ground state.", "At its size, the gap in r²SCAN+rVV10 is typically 20 to 40% too narrow, by our tests, and can be under half the real one."]}, "run_times": {"this_property": ["Our DFT code, r²SCAN+rVV10 single point with density of states (3 atoms, 245 k-points, 2,475-point k-mesh for the density of states): 11 s on 4 vCPUs (AMD EPYC)."]}}